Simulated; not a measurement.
{"formula": "Tl2B12H12", "space_group": "Fm-3", "property": "band gap", "method": {"name": "HSE06, without phonons or spin–orbit coupling, but for the values that name the coupling", "program": "dft", "known_error": "In our tests on 56 compounds of Tl, Pb or Bi, HSE06 without spin–orbit coupling missed the measured gap by 0.5 eV on average, and was usually too wide."}, "notes": ["The change that spin–orbit coupling makes to the gap is from HSE06 made self-consistent with it.", "In our tests on 16 gaps under 4 eV, HSE06 with the coupling was 0.2 eV narrower than measured on average, and it can be 1 eV narrower in an ionic crystal."], "structure": {"cell": {"a": 10.707}, "sites": [["Tl", "8c", 0.25, 0.25, 0.25], ["B", "48h", 0, 0.0825, 0.1344], ["H", "48h", 0, 0.1399, 0.2306]], "relaxed_in": "r²SCAN", "starting_structure": "a calculated one from the Materials Project"}, "values": {"band_gap_eV": 5.32, "gap_type": "indirect", "valence_top_at": "Γ", "conduction_bottom_at": "X", "least_direct_gap_eV": 5.75, "least_direct_gap_at": "X", "band_gap_with_spin_orbit_eV": 4.7, "least_direct_gap_with_spin_orbit_eV": 5.09}, "ground_state": {"method": "r²SCAN", "program": "dft", "energy_above_hull_meV_per_atom": 0, "band_gap_eV": 4.82, "band_gap_with_spin_orbit_eV": 4.15, "magnetic_order": "none"}, "run_times": {"this_property": ["HSE06 single point with band energies (26 atoms, 16 k-points, bands at 1 k-point): 9 s on 16 vCPUs (AMD EPYC).", "HSE06 single point (26 atoms, 16 k-points): 8 s on 16 vCPUs (AMD EPYC).", "HSE06+SOC single point (26 atoms, 16 k-points): 28 s on 16 vCPUs (AMD EPYC).", "Together these used 12 vCPU-minutes."]}}